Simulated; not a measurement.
{"step": "Co(iPr-dad)2* → Co(iPr-dad)* + iPr-dad*", "covered_by": "CH3*, 6 in the cell, or 4.0 a nm²", "abbreviations": {"iPr-dad": "1,4-diisopropyl-1,4-diazabutadiene, C8H16N2"}, "face": "CoSi₂(111)", "about": "Part of a network of reactions for the thermal atomic layer deposition of CoSi2 on itself. The slab was cut from the crystal at rev-vdW-DF2's lattice (a = 5.349 Å), and is 10.7 Å thick, with its lowest 50% of atoms held and Si outermost. In rev-vdW-DF2 it had the lowest surface energy of 18 endings of 9 low-index faces that aren't polar, each in its smallest cell, at chemical potentials midway between those of the film's equilibria with its two neighbouring solids. In rev-vdW-DF2's tests of this slab with Cl, CO and an adatom, a finer k-mesh than the energies' moved an energy of adsorption by up to 0.02 eV (1.6%), a wider cell (where the site was the same) by 0.01 eV (1.2%), and more held layers by 0.09 eV (7.5%), where the percentages are of those energies' mean size.", "method": "Plane-wave PAW DFT in our DFT code. rev-vdW-DF2 made the structures and vibrations, from starts that learned potentials proposed, and r²SCAN+rVV10, optB88-vdW and RPBE are single points on those structures. optB88-vdW is close kin to rev-vdW-DF2, so their agreement shows little. RPBE has no dispersion, so it binds large fragments too weakly, to the slab and to each other. A star marks what is adsorbed. Energies are electronic, with no zero-point energy unless they say so. PET-MAD ran with D3 dispersion. The slab is Co48Si96, with its lowest 72 atoms held, in a cell of 1.49 nm² by 32.5 Å, with a dipole correction. Its k-mesh is 2×2 shifted for structures and 3×3 shifted for energies, which are extrapolated from a Gaussian smearing of 0.2 eV. Each energy had a search for lower electronic states. rev-vdW-DF2's also tested for a magnet, and the other methods have spin only where it found one. In a bond or a structure the slab's atoms are marked (s) and the layer's (l), and z is from the slab's highest atom under the layer alone. Atoms count as bonded within 1.22 times the sum of their covalent radii plus 0.1 Å, and hollows of different stacking aren't told apart. Wavenumbers are with the slab held still, so by the reduced mass the stretch of a bond to one of its atoms is too low, by up to about half where that atom is much the lighter. The layer is held still too, so the stretch of a heavy atom's bond to one of its light atoms can be several times too low. The layer's copies are spectators, and whatever the equation names is added to them. Every structure has that same count, which stay whole on the slab but are arranged anew, and its energy is taken against the layer alone, as its own search arranged it, which needn't be the lowest way. What is added can squeeze the spectators into the rest of a small cell, which can cost more than on a wide face at this coverage. Only a metal atom that is added, bare or in a complex, may bond to spectators, and not if one of its ligands is their like. Any other bond to one counts as another species, and so as another step. Whether such a layer would form, or last at a process's temperature, isn't tested here. Each reactant and product is at its lowest found, in a cell of its own with the whole layer. But Co(iPr-dad)2* was sought by landing the free molecule, so a lower form may lie behind a barrier. A path may pass through such a form, and the values still count from the given one.", "the_layer_alone_in_rev-vdW-DF2": {"copies_by_their_bonds": {"C to 1 Si": 6}}, "search": "The learned potential PET-MAD began 64 scans, tried tops in 320 further arrangements of the spectators, and refined the lowest. DFT tried 2 of its lowest paths, and a lower one may exist. Moves between sites, of the spectators too, are taken to be faster than the step.", "known_errors": ["Against 15 barriers of small molecules on Ru, Rh, Ir and NiAl, derived from measurements (three are those of functionals that match molecular beams, one of them RPBE), the mean absolute error was 0.41 eV (46% of the mean size) in rev-vdW-DF2, 0.50 (55%) in r²SCAN+rVV10, 0.35 (39%) in optB88-vdW and 0.16 (18%) in RPBE. On average rev-vdW-DF2 put the 7 from the gas 0.56 eV (77%) too low, the 5 splittings on the surface 0.29 eV (31%) too low and the 3 recombinations 0.28 eV (22%) too high. In rev-vdW-DF2, 29 differences between them of over 0.2 eV (0.87 on average) were 58% off, and 86% had the right sign. So rev-vdW-DF2 missed our pass mark (0.2 eV and 25%, with differences under 50% off and 85% right in sign). RPBE met it. Trends between faces are barely tested. No measured case had a halogen, a precursor or a large ligand, or was on Mo or a silicide.", "In all 26 whole reactions that were checked against tabulated enthalpies (of metal halides, carbonyls and RuO₄), all four methods put the way from the gaseous precursor to the film too far uphill, by a mean 1.6 to 1.9 eV a molecule (47% to 57% of the mean size). Their spread doesn't show this error, and how it's shared among the steps is unknown.", "That check is of clean faces. Among spectators only two values were checked, water's binding among O on Ru and CO's barrier to burning among O on Rh (with 0.44 of a layer, against the measured 0.5), and the mean absolute error was 0.18 eV (20% of the mean size) in rev-vdW-DF2, 0.33 (37%) in r²SCAN+rVV10, 0.18 (21%) in optB88-vdW and 0.27 (30%) in RPBE. These are too few for a pass.", "A lower arrangement may exist. A fragment that is no step's reactant has seldom had such a start.", "Of 161 random states and tops on covered faces, a search twice as long from another seed found one lower by over 0.1 eV for 29 (18%), by 1.12 eV at most, and only a higher one for 25. It found one for 1 of the 2 that had none.", "In 14 random cases with no spin in the narrower cells, VASP's r²SCAN+rVV10 gave the saddles' heights over their two ends within 0.008 eV of this program's on average (1.0% of their mean size), and 0.04 eV at worst."], "outcome": "The top is a saddle that was converged on DFT's forces, with a negative curvature along its mode. DFT relaxations from its two sides gave the structures before and after it. Those could stop at 0.05 eV/Å, so either may be a shelf and no true minimum. It's the highest point of a path of several stages, not all of which DFT followed. The reactants are still whole on both sides of this saddle, so it only changes how they're bound. A further search went on from there towards the products, and its top lies 0.48 eV lower in rev-vdW-DF2.", "top_above_the_reactants_eV": {"covered": {"rev-vdW-DF2": 1.32, "r²SCAN+rVV10": 1.08, "optB88-vdW": 1.22, "RPBE": 1.27, "range": "0.24 eV, 20% of their mean size (0.24 eV without RPBE)"}, "clean": {"rev-vdW-DF2": 0.62, "r²SCAN+rVV10": 0.35, "optB88-vdW": 0.59, "RPBE": 0.52}}, "top_above_the_free_molecule_eV": {"covered": {"rev-vdW-DF2": 0.16, "r²SCAN+rVV10": -0.48, "optB88-vdW": -0.08, "RPBE": 2.96, "range": "3.44 eV, 374% of their mean size (0.64 eV without RPBE)", "signs": "differ"}, "clean": {"rev-vdW-DF2": -0.88, "r²SCAN+rVV10": -1.09, "optB88-vdW": -1.12, "RPBE": 0.93}}, "rise_of_the_top_from_the_clean_face_eV": {"rev-vdW-DF2": 1.04, "r²SCAN+rVV10": 0.61, "optB88-vdW": 1.03, "RPBE": 2.03, "range": "1.42 eV, 121% of their mean size (0.43 eV without RPBE)", "signs": "agree"}, "rates": {"about": "By transition-state theory, at kT/h over the highest in free energy of the top and the two sides, with no tunnelling, diffusion or count of equivalent paths. Where two fragments meet, a constant is per site, and is to be multiplied by both coverages. The adsorbate's atoms vibrate harmonically on a rigid slab, with imaginary modes and those under 50 cm⁻¹ raised to that, which understates the entropy of what is loosely bound. They leave out the layer's own vibrations and the entropy of its arrangements. The products apart have no energy here, so no rise to them is counted.", "°C": [200, 300, 400], "forward": {"rev-vdW-DF2_zero_point_change_to_the_top_eV": -0.02, "rev-vdW-DF2_prefactor_over_the_top_at_300_°C_per_s": "2.4e+13", "log10_rate_constant_per_s": {"rev-vdW-DF2": [-0.5, 2.0, 3.7], "r²SCAN+rVV10": [2.1, 4.1, 5.5], "optB88-vdW": [0.6, 2.9, 4.5], "RPBE": [0.0, 2.4, 4.1], "range": [2.6, 2.1, 1.8], "range_without_RPBE": [2.6, 2.1, 1.8]}}, "from_the_gas": {"about": "Of an ideal gas that is trapped at every collision, and then either leaves or takes this step, on 15 sites a nm². It assumes a free way to where the path begins, which may be a ready hole in the layer, so the real chance may be orders of magnitude lower.", "collisions_per_site_and_s_at_10_Pa": [4400.0, 4000.0, 3700.0], "log10_chance_per_collision_if_the_way_in_is_free": {"rev-vdW-DF2": [-10.2, -9.7, -9.3], "r²SCAN+rVV10": [-3.3, -4.0, -4.4], "optB88-vdW": [-7.6, -7.5, -7.4], "RPBE": [-39.9, -34.2, -30.2], "range": [36.6, 30.2, 25.8], "range_without_RPBE": [6.9, 5.7, 4.9]}}}, "in_rev-vdW-DF2": {"apart": {"Co(iPr-dad)2*": "C to 1 Si"}, "along_the_path": {"before": {"eV_against_the_top_on_the_structures_mesh": -1.33, "parting_Co1–N43_Å": 1.82, "bonded": "C to 1 Si"}, "top": {"eV_against_the_top_on_the_structures_mesh": 0.0, "parting_Co1–N43_Å": 1.94, "bonded": "no bond to the slab"}, "after": {"eV_against_the_top_on_the_structures_mesh": -0.58, "parting_Co1–N43_Å": 2.05, "bonded": "Co to 1 Co and 1 Si"}}, "at_the_top": {"bonds_to_the_slab_Å": "none, and the nearest contact is 2.58 Å", "own_bonds_Å": {"C2–C6": 1.52, "C6–C8": 1.52, "Co1–N12": 1.91, "C6–N12": 1.49, "N12–C13": 1.32, "C13–C15": 1.43, "C15–N17": 1.29, "N17–C18": 1.46, "C18–C20": 1.53, "C18–C24": 1.53, "C28–C32": 1.53, "C32–C34": 1.52, "Co1–N38": 1.95, "C32–N38": 1.47, "N38–C39": 1.32, "C39–C41": 1.42, "Co1–N43": 1.94, "C41–N43": 1.32, "N43–C44": 1.47, "C44–C46": 1.53, "C44–C50": 1.52}, "bader_charge_e": 0.28, "bader_charges_e": {"Co1": 0.91, "C2": 0.02, "C6": 0.31, "C8": 0.02, "N12": -1.09, "C13": 0.51, "C15": 0.61, "N17": -1.07, "C18": 0.36, "C20": 0.02, "C24": 0.03, "C28": 0.02, "C32": 0.34, "C34": 0.01, "N38": -1.08, "C39": 0.54, "C41": 0.51, "N43": -1.08, "C44": 0.33, "C46": 0.02, "C50": 0.01}, "work_function_eV": {"the_layer_alone": 4.39, "with_it": 3.36}, "moment_of_the_cell_μB": 1.62, "wavenumbers_cm-1": "119i 35 39 47 49 58 62 64 65 74 85 93 104 111 118 122 130 148 158 181 204 212 221 226 232 242 243 255 259 269 271 279 307 311 314 324 336 361 369 386 406 411 444 469 476 486 498 532 544 573 589 683 711 780 804 807 823 855 857 868 896 897 897 904 915 921 922 924 925 933 936 986 994 1040 1061 1091 1096 1106 1113 1114 1119 1130 1143 1145 1150 1157 1158 1249 1254 1263 1275 1281 1287 1301 1304 1311 1335 1337 1340 1341 1343 1353 1358 1360 1361 1363 1384 1417 1418 1419 1423 1426 1428 1431 1432 1433 1440 1442 1447 1448 1450 1455 1457 1463 1476 1520 1586 2748 2865 2909 2926 2930 2931 2936 2937 2939 2943 2946 2951 2952 2993 3001 3001 3004 3006 3006 3008 3011 3013 3017 3021 3024 3028 3028 3033 3046 3056 3067 3084", "to_the_nearest_spectators_Å": ["H35–H(l) 2.02", "H37–H(l) 2.09", "H5–H(l) 2.15"], "structure_Å": "Co1 0.00 0.00 2.95; C2 -2.94 2.54 3.16; H3 -3.41 3.29 2.50; H4 -3.22 2.75 4.20; H5 -3.33 1.56 2.87; C6 -1.43 2.59 2.96; H7 -1.21 2.34 1.91; C8 -0.86 3.98 3.23; H9 -1.21 4.40 4.19; H10 -1.19 4.66 2.43; H11 0.23 3.96 3.23; N12 -0.75 1.55 3.78; C13 -0.77 1.79 5.08; H14 -1.24 2.71 5.45; C15 -0.18 0.93 6.06; H16 -0.22 1.30 7.10; N17 0.36 -0.19 5.72; C18 0.94 -1.05 6.75; H19 1.65 -1.72 6.22; C20 1.73 -0.31 7.84; H21 2.46 0.38 7.39; H22 2.27 -1.04 8.46; H23 1.07 0.27 8.50; C24 -0.15 -1.95 7.35; H25 0.29 -2.67 8.06; H26 -0.89 -1.34 7.89; H27 -0.67 -2.50 6.56; C28 -2.89 -1.21 4.37; H29 -2.51 -1.42 5.38; H30 -2.72 -0.15 4.15; H31 -3.98 -1.40 4.36; C32 -2.20 -2.10 3.33; H33 -2.61 -1.86 2.33; C34 -2.48 -3.57 3.63; H35 -2.00 -4.23 2.89; H36 -2.14 -3.85 4.64; H37 -3.56 -3.75 3.59; N38 -0.77 -1.76 3.26; C39 0.15 -2.60 3.69; H40 -0.09 -3.59 4.07; C41 1.49 -2.14 3.65; H42 2.30 -2.76 4.05; N43 1.68 -0.93 3.17; C44 3.02 -0.32 3.16; H45 3.45 -0.53 2.15; C46 3.99 -0.87 4.22; H47 4.94 -0.33 4.13; H48 4.20 -1.94 4.11; H49 3.59 -0.69 5.23; C50 2.89 1.19 3.31; H51 2.46 1.45 4.29; H52 3.88 1.66 3.21; H53 2.24 1.60 2.52; H(l) -2.26 -6.07 2.13; H(l) -4.66 -4.30 1.91; H(l) -5.38 1.30 2.29"}}, "notes": ["Co(iPr-dad)2* is bound differently on the clean face (no bond to the slab), so the two faces' values are of unlike states.", "The two faces' tops are bound in unlike ways, so their difference includes a change of path.", "In RPBE the reactant lies above the free molecule at this structure, so barriers and rates from that state mean little there."], "doubts": ["The barrier to getting through the layer from the gas has no estimate here, and may be what limits this step.", "Some of these results are doubtful; see the notes after them."], "notes_on_the_results": {"doubts": ["Co(iPr-dad)2*, with the layer, moves an atom of the slab by about 0.82 Å, so it doesn't simply lie on the face as that was cut.", "The top, with the layer, moves an atom of the slab by about 0.83 Å, so it doesn't simply lie on the face as that was cut."]}, "run_times": ["a search for a fragment's layers with the learned potential PET-MAD (224 atoms): 6,232 s on 16 vCPUs (AMD EPYC).", "anneals by molecular dynamics, and relaxations with a learned potential, and not DFT (168 atoms): 100 s on one shared H100.", "relaxations with a learned potential, and not DFT (168 atoms): 1 s on one shared H100.", "rev-vdW-DF2 relaxation of a slab in our DFT code, 5 runs (168 atoms): 195 to 982 s each on 16 vCPUs (AMD EPYC, Intel Xeon, Intel Xeon 6975P-C).", "rev-vdW-DF2 single point on a slab in our DFT code, with a search for lower electronic states, 3 runs (168 atoms): 81 to 915 s each on 16 vCPUs (AMD EPYC, Intel Xeon).", "a search for a fragment's poses with the learned potential PET-MAD (197 atoms): 2,518 s on 16 vCPUs (AMD EPYC).", "a search for a step's saddles with the learned potential PET-MAD, 4 runs (197 to 221 atoms): 7,708 to 18,377 s each on 16 vCPUs (AMD EPYC, Intel Xeon).", "a search for a fragment's poses among spectators with the learned potential PET-MAD (221 atoms): 2,044 s on 16 vCPUs (AMD EPYC).", "rev-vdW-DF2 search for a saddle and its ends in our DFT code, with the learned potential PET-MAD choosing the steps, 4 runs (221 atoms): 3,393 to 7,564 s each on 16 vCPUs (AMD EPYC).", "r²SCAN+rVV10 single point on a slab in our DFT code, with a search for lower electronic states (168 atoms): 334 s on 16 vCPUs (AMD EPYC).", "optB88-vdW single point on a slab in our DFT code, with a search for lower electronic states (168 atoms): 110 s on 16 vCPUs (AMD EPYC).", "RPBE single point on a slab in our DFT code, with a search for lower electronic states (168 atoms): 176 s on 16 vCPUs (Intel Xeon).", "rev-vdW-DF2 single point on a slab in our DFT code, with a search for lower electronic states, 2 runs (221 atoms): 456 to 1,223 s each on 32 vCPUs (AMD EPYC, Intel Xeon).", "r²SCAN+rVV10 single point on a slab in our DFT code, with a search for lower electronic states, 2 runs (221 atoms): 727 to 935 s each on 32 vCPUs (AMD EPYC).", "optB88-vdW single point on a slab in our DFT code, with a search for lower electronic states, 2 runs (221 atoms): 483 to 733 s each on 32 vCPUs (AMD EPYC, Intel Xeon).", "RPBE single point on a slab in our DFT code, with a search for lower electronic states, 2 runs (221 atoms): 591 to 1,133 s each on 32 vCPUs (Intel Xeon).", "rev-vdW-DF2 force constants of an adsorbate by finite differences in our DFT code, 18 runs (221 atoms): 1,128 to 5,673 s each on 16 vCPUs (AMD EPYC, AMD EPYC 9755, Intel Xeon)."]}